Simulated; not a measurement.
{"formula": "FeV2Se4", "space_group": "Cm", "property": "band gap and magnetic moments under pressure", "method": {"name": "r²SCAN, from cells of slightly less and more volume with the shape and atoms relaxed, at 0 K", "program": "dft", "known_error": "In our tests of r²SCAN on nine mostly stiff crystals without moments, the gap's dE/d ln V was on average 1.0 eV from the measured one and its dE/dP 7 meV per GPa, though a soft crystal's error per GPa can be many times that, and those tests say nothing of a magnet's slopes."}, "notes": ["The remaining notes are on the crystal's structure and ground state.", "r²SCAN's large moments can open a gap in a chalcogenide or pnictide of Fe, Co or Ni that is really a metal, as FeSe is, though a real gap may also be over twice as wide.", "r²SCAN can choose the wrong magnetic order, or give one to a crystal that really has none."], "caution": "Some of these results are doubtful; see the notes after them.", "structure": {"cell": {"a": 13.192, "b": 3.611, "c": 6.336, "beta": 116.96}, "sites": [["Fe", "2a", 0, 0, 0], ["V", "2a", 0.2584, 0, 0.3253], ["V", "2a", 0.516, 0, 0.6212], ["Se", "2a", 0.1473, 0, 0.8687], ["Se", "2a", 0.3701, 0, 0.7665], ["Se", "2a", 0.6212, 0, 0.3417], ["Se", "2a", 0.8952, 0, 0.3003]], "relaxed_in": "r²SCAN", "starting_structure": "a calculated one from the Materials Project"}, "values": {"gap_slope_with_pressure_meV_per_GPa": -13.7, "gap_slope_with_log_volume_eV": 0.92, "least_direct_gap_slope_with_log_volume_eV": 0.96, "log_moment_slope_with_log_volume": 0.59, "hydrostatic_bulk_modulus_GPa": 67.2}, "ground_state": {"method": "r²SCAN", "program": "dft", "energy_above_hull_meV_per_atom": 25, "band_gap_eV": 0.19, "magnetic_order": "ferrimagnetic"}, "notes_on_the_results": {"notes": ["With 1% less and more volume (steps of 0.01 in ln V), and the shape and atoms relaxed, in the same magnetic order, the pressure changes by +0.69 and −0.66 GPa, which is a bulk modulus of 67.2 GPa. Each 1% of volume changes a by 0.36%, b by 0.33% and c by 0.41%, and the angles too.", "The r²SCAN gap changes by −9 meV when squeezed and by +9 meV when stretched, so dE/d ln V is 0.92 eV and dE/dP is −13.7 meV per GPa.", "The least direct gap changes by −10 meV when squeezed and by +10 meV when stretched, so its dE/d ln V is 0.96 eV and its dE/dP is −14.2 meV per GPa.", "The integral of the spin density's size, which is 1.25 μB per atom, changes by −0.60% when squeezed and by +0.58% when stretched, so d ln m/d ln V is 0.59.", "A slope of under 1 eV in the volume is within the method's error, so even its sign is unsure."]}, "run_times": {"this_property": ["r²SCAN relaxation in a fixed cell, 7 runs (7 atoms, 288 k-points, spin-polarised): from 20 s (1 step) to 49 s (4 steps) on 16 vCPUs (AMD EPYC), summing to 4.2 min.", "r²SCAN single point with band energies, 3 runs (7 atoms, 288 k-points, bands at 247 k-points, spin-polarised): 27 to 34 s each on 16 vCPUs (AMD EPYC), summing to 92 s.", "Together these used 91 vCPU-minutes."]}}